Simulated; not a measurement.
{"formula": "Fe2CoRuP2", "space_group": "Pmc2_1", "property": "magnetic ground state among collinear orders", "method": {"name": "r²SCAN", "program": "dft", "known_error": "On metals of V to Ni other than oxides and halides in our tests, it told rightly whether a magnet has a net moment or is an antiferromagnet in 82 of 96, made strong magnets' net moments 14% too large on average, and gave moments to 13 of 22 that have no magnetic order. Its competing phases and elements may have used any of our builds. Put on one zero, their energies agreed within 0.13 meV per atom in nine of ten, but about one magnetic run in fifty ended in another state."}, "notes": ["The moments are spins alone, and a site's is that within a sphere whose radius is about 0.4 of its atom's shortest bond.", "A label such as Fe1 counts that element's sites, in the structure's order.", "Moments that are too large can reverse the polarisation's sign, as they do in iron.", "r²SCAN puts the magnetic metals Cr, Fe and Co too low in energy beside many of their compounds, so one that has been made can seem unstable, most of all where that element is among its competing phases.", "In our tests r²SCAN made most magnetic metals' net moments too large, a few by over half. A weak moment can be several times too large, and even a large one may not be real."], "caution": "Some of these results are doubtful; see the notes after them.", "structure": {"cell": {"a": 3.571, "b": 6.541, "c": 5.8}, "sites": [["Fe", "2a", 0, 0.0784, 0], ["Fe", "2b", 0.5, 0.1816, 0.3361], ["Co", "2a", 0, 0.315, 0.6204], ["Ru", "2b", 0.5, 0.4132, 0.9499], ["P", "2a", 0, 0.3689, 0.2438], ["P", "2b", 0.5, 0.1292, 0.7091]], "relaxed_in": "r²SCAN", "starting_structure": "a calculated one from the Open Quantum Materials Database"}, "values": {"magnetic_order": "ferromagnetic", "kind_of_order_is_decided_in_this_method": true, "net_moment_μB_per_formula_unit": 4.26, "magnetisation_T": 0.73, "site_moments_μB": {"Fe1": 2.66, "Fe2": 0.98, "Co": 0.63, "Ru": 0.25, "P1": -0.05, "P2": -0.03}, "spin_polarisation_at_fermi_level_percent": -39, "list_of_orders": [{"order": "parallel spins", "energy_meV_per_magnetic_atom": 0}, {"order": "spins opposed in none of the Fe1–Fe2 pairs at 2.64 Å, none at 2.73 Å, none of the Fe1–Fe1 pairs at 3.57 Å and all of the Fe2–Fe2 pairs at 5.08 Å", "energy_meV_per_magnetic_atom": 18.3}, {"order": "spins opposed in none of the Fe1–Fe2 pairs at 2.64 Å, all at 2.73 Å, none of the Fe1–Fe1 pairs at 3.57 Å and none of the Fe2–Fe2 pairs at 5.08 Å", "energy_meV_per_magnetic_atom": 57}, {"order": "spins opposed in all of the Fe1–Fe2 pairs at 2.64 Å, none at 2.73 Å, none of the Fe1–Fe1 pairs at 3.57 Å and none of the Fe2–Fe2 pairs at 5.08 Å", "energy_meV_per_magnetic_atom": 113}]}, "ground_state": {"method": "r²SCAN", "program": "dft", "energy_above_hull_meV_per_atom": 18}, "notes_on_the_results": {"notes": ["By their coarse meshes of k-points, the list's energies can be several meV off.", "The polarisation is averaged over about 0.1 eV, and is negative since it favours the minority spin.", "This is the lowest state found from 37 collinear starts. The list's distances and energies, per Fe or Co atom, are from rougher runs with fewer k-points, on the structure relaxed from parallel spins. With the two compared states relaxed and with the full k-points, the best other state lies 14.2 meV per Fe or Co atom higher. The list leaves out further states, from +59 up."]}}